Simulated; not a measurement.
{"series": "Ions by the loss of O from TeO2Clₙ, in the gas", "what_changes": "the number of Cl ligands, n", "about": "These values are gathered from the members' own records, and the series may have further members that aren't given here. A pair of members is compared in the methods that have both. The methods disagree on it if two put it in opposite orders, each by more than any stated margin, and it's otherwise too close to tell if one is within that margin. Signs are counted likewise. A percentage is null where the mean size is within the margin. Agreement between methods doesn't show that they're right.", "quantities": [{"quantity": "the threshold at 0 K of dissociative attachment, with the electron on what is lost, in eV", "methods_and_checks": ["A threshold is the least energy that an electron has to bring for the parts at rest, with no barrier or resonance calculated, and a negative one means that the step gives out energy. Single points in PySCF, in a triple-zeta basis with diffuse functions (quadruple zeta for CCSD(T)), on ωB97X-D3(BJ) structures, with a shared spin–orbit shift and, unless the value is vertical, zero-point energy. A member may never have been made. Each ion has the lowest form that any start reached. Other isomers weren't searched for, and may lie lower. Thresholds of attachment aren't checked against measurements."], "members": [{"member": "e⁻ + TeO2 → TeO + O⁻", "note": "ωB97M-V is 0.42 eV from CCSD(T) for this value, so the main value is unsure.", "ωB97M-V": 2.1, "PBE0-D3(BJ)": 2.14, "r²SCAN-D4": 2.27, "B2GP-PLYP-D3(BJ)": 2.39, "CCSD(T)": 2.52}, {"member": "e⁻ + TeO2Cl → TeOCl + O⁻", "ωB97M-V": 0.82, "PBE0-D3(BJ)": 0.94, "r²SCAN-D4": 1.05, "B2GP-PLYP-D3(BJ)": 0.85, "CCSD(T)": 0.96}, {"member": "e⁻ + TeO2Cl2 → TeOCl2 + O⁻", "ωB97M-V": 0.43, "PBE0-D3(BJ)": 0.53, "r²SCAN-D4": 0.61, "B2GP-PLYP-D3(BJ)": 0.54, "CCSD(T)": 0.73}], "agreement": {"margin": 0.05, "all methods": {"on_each_member's_sign": {"agree": 3, "disagree": 0}, "on_each_pair's_order": {"agree": 3, "disagree": 0}}, "PBE0-D3(BJ) against ωB97M-V": {"on_each_member's_sign": {"agree": 3, "disagree": 0}, "on_each_pair's_order": {"agree": 3, "disagree": 0}, "mean_difference": 0.0867, "mean_absolute_difference_as_percent_of_the_mean_size": 7.8, "mean_absolute_difference_in_changes_between_members_as_percent_of_their_mean_size": 4.8}, "r²SCAN-D4 against ωB97M-V": {"on_each_member's_sign": {"agree": 3, "disagree": 0}, "on_each_pair's_order": {"agree": 3, "disagree": 0}, "mean_difference": 0.193, "mean_absolute_difference_as_percent_of_the_mean_size": 17.3, "mean_absolute_difference_in_changes_between_members_as_percent_of_their_mean_size": 3.6}, "B2GP-PLYP-D3(BJ) against ωB97M-V": {"on_each_member's_sign": {"agree": 3, "disagree": 0}, "on_each_pair's_order": {"agree": 3, "disagree": 0}, "mean_difference": 0.143, "mean_absolute_difference_as_percent_of_the_mean_size": 12.8, "mean_absolute_difference_in_changes_between_members_as_percent_of_their_mean_size": 15.6}, "CCSD(T) against ωB97M-V": {"on_each_member's_sign": {"agree": 3, "disagree": 0}, "on_each_pair's_order": {"agree": 3, "disagree": 0}, "mean_difference": 0.287, "mean_absolute_difference_as_percent_of_the_mean_size": 25.7, "mean_absolute_difference_in_changes_between_members_as_percent_of_their_mean_size": 16.8}}}, {"quantity": "the threshold at 0 K of dissociative ionisation, in eV", "methods_and_checks": ["A threshold is the least energy that an electron has to bring for the parts at rest, with no barrier or resonance calculated, and a negative one means that the step gives out energy. Single points in PySCF, in a triple-zeta basis with diffuse functions (quadruple zeta for CCSD(T)), on ωB97X-D3(BJ) structures, with a shared spin–orbit shift and, unless the value is vertical, zero-point energy. A member may never have been made. Each ion has the lowest form that any start reached. Other isomers weren't searched for, and may lie lower. The check that follows covers only the members that are marked as within it. On 16 measured thresholds of dissociative ionisation (of halomethanes, three hydrides and three carbonyls), ωB97M-V is off by a mean of 0.25 eV (2.1%), which passes the limit of 3% that was set beforehand, as do its trends."], "members": [{"member": "e⁻ + TeO2 → TeO⁺ + O + 2 e⁻", "ωB97M-V": 12.9, "PBE0-D3(BJ)": 12.95, "r²SCAN-D4": 13.22, "B2GP-PLYP-D3(BJ)": 12.92, "CCSD(T)": 13.06}, {"member": "e⁻ + TeO2Cl → TeOCl⁺ + O + 2 e⁻", "ωB97M-V": 11.5, "PBE0-D3(BJ)": 11.55, "r²SCAN-D4": 11.72, "B2GP-PLYP-D3(BJ)": 11.21, "CCSD(T)": 11.36}, {"member": "e⁻ + TeO2Cl2 → TeOCl2⁺ + O + 2 e⁻", "note": "ωB97M-V is 0.43 eV from CCSD(T) for this value, so the main value is unsure.", "ωB97M-V": 12.1, "PBE0-D3(BJ)": 12.07, "r²SCAN-D4": 12.33, "B2GP-PLYP-D3(BJ)": 12.33, "CCSD(T)": 12.53}], "agreement": {"margin": 0.05, "all methods": {"on_each_member's_sign": {"agree": 3, "disagree": 0}, "on_each_pair's_order": {"agree": 3, "disagree": 0}}, "PBE0-D3(BJ) against ωB97M-V": {"on_each_member's_sign": {"agree": 3, "disagree": 0}, "on_each_pair's_order": {"agree": 3, "disagree": 0}, "mean_difference": 0.0233, "mean_absolute_difference_as_percent_of_the_mean_size": 0.4, "mean_absolute_difference_in_changes_between_members_as_percent_of_their_mean_size": 5.7}, "r²SCAN-D4 against ωB97M-V": {"on_each_member's_sign": {"agree": 3, "disagree": 0}, "on_each_pair's_order": {"agree": 3, "disagree": 0}, "mean_difference": 0.257, "mean_absolute_difference_as_percent_of_the_mean_size": 2.1, "mean_absolute_difference_in_changes_between_members_as_percent_of_their_mean_size": 7.1}, "B2GP-PLYP-D3(BJ) against ωB97M-V": {"on_each_member's_sign": {"agree": 3, "disagree": 0}, "on_each_pair's_order": {"agree": 3, "disagree": 0}, "mean_difference": -0.0133, "mean_absolute_difference_as_percent_of_the_mean_size": 1.5, "mean_absolute_difference_in_changes_between_members_as_percent_of_their_mean_size": 37.1}, "CCSD(T) against ωB97M-V": {"on_each_member's_sign": {"agree": 3, "disagree": 0}, "on_each_pair's_order": {"agree": 3, "disagree": 0}, "mean_difference": 0.15, "mean_absolute_difference_as_percent_of_the_mean_size": 2.0, "mean_absolute_difference_in_changes_between_members_as_percent_of_their_mean_size": 40.7}}}, {"quantity": "the threshold at 0 K of dissociative attachment, with the electron on what remains, in eV", "methods_and_checks": ["A threshold is the least energy that an electron has to bring for the parts at rest, with no barrier or resonance calculated, and a negative one means that the step gives out energy. Single points in PySCF, in a triple-zeta basis with diffuse functions (quadruple zeta for CCSD(T)), on ωB97X-D3(BJ) structures, with a shared spin–orbit shift and, unless the value is vertical, zero-point energy. A member may never have been made. Each ion has the lowest form that any start reached. Other isomers weren't searched for, and may lie lower. Thresholds of attachment aren't checked against measurements."], "members": [{"member": "e⁻ + TeO2 → TeO⁻ + O", "note": "ωB97M-V is 0.39 eV from CCSD(T) for this value, so the main value is unsure.", "ωB97M-V": 1.83, "PBE0-D3(BJ)": 1.82, "r²SCAN-D4": 2.14, "B2GP-PLYP-D3(BJ)": 2.24, "CCSD(T)": 2.22}, {"member": "e⁻ + TeO2Cl → TeOCl⁻ + O", "note": "The methods disagree on the spin of TeOCl⁻: the triplet is lower in r²SCAN-D4, by up to 0.05 eV. The relaxed TeOCl⁻ is taken as the singlet in every method.", "ωB97M-V": 0.06, "PBE0-D3(BJ)": 0.19, "r²SCAN-D4": 0.48, "B2GP-PLYP-D3(BJ)": 0.0, "CCSD(T)": 0.11}, {"member": "e⁻ + TeO2Cl2 → TeOCl2⁻ + O", "note": "ωB97M-V is 0.37 eV from CCSD(T) for this value, so the main value is unsure.", "ωB97M-V": -0.87, "PBE0-D3(BJ)": -0.87, "r²SCAN-D4": -0.69, "B2GP-PLYP-D3(BJ)": -0.79, "CCSD(T)": -0.49}], "agreement": {"margin": 0.05, "all methods": {"on_each_member's_sign": {"agree": 2, "disagree": 0, "too_close_to_tell": 1}, "on_each_pair's_order": {"agree": 3, "disagree": 0}}, "PBE0-D3(BJ) against ωB97M-V": {"on_each_member's_sign": {"agree": 3, "disagree": 0}, "on_each_pair's_order": {"agree": 3, "disagree": 0}, "mean_difference": 0.04, "mean_absolute_difference_as_percent_of_the_mean_size": 5.1, "mean_absolute_difference_in_changes_between_members_as_percent_of_their_mean_size": 5.2}, "r²SCAN-D4 against ωB97M-V": {"on_each_member's_sign": {"agree": 3, "disagree": 0}, "on_each_pair's_order": {"agree": 3, "disagree": 0}, "mean_difference": 0.303, "mean_absolute_difference_as_percent_of_the_mean_size": 33.0, "mean_absolute_difference_in_changes_between_members_as_percent_of_their_mean_size": 8.9}, "B2GP-PLYP-D3(BJ) against ωB97M-V": {"on_each_member's_sign": {"agree": 2, "disagree": 0, "too_close_to_tell": 1}, "on_each_pair's_order": {"agree": 3, "disagree": 0}, "mean_difference": 0.143, "mean_absolute_difference_as_percent_of_the_mean_size": 19.9, "mean_absolute_difference_in_changes_between_members_as_percent_of_their_mean_size": 17.4}, "CCSD(T) against ωB97M-V": {"on_each_member's_sign": {"agree": 3, "disagree": 0}, "on_each_pair's_order": {"agree": 3, "disagree": 0}, "mean_difference": 0.273, "mean_absolute_difference_as_percent_of_the_mean_size": 29.7, "mean_absolute_difference_in_changes_between_members_as_percent_of_their_mean_size": 12.6}}}]}